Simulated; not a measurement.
{"formula": "FrCoVF6", "space_group": "C2/m", "property": "a calculation that gave no result", "of": {"calculation": "magnetocrystalline anisotropy", "settings": {"functional": "r2SCAN", "self-consistent": false}}, "method": {"name": "magnetocrystalline anisotropy, for the crystal as relaxed in r²SCAN+U (U = 2.3 eV on Co and 1 eV on V)", "program": "dft"}, "notes": ["The remaining notes are on the crystal's structure and ground state.", "Nearly all the compounds of Fr from which the hull is built are copies of like elements' compounds, so a missing competing phase is likelier than usual.", "In our tests on five chlorides and bromides, the gap in r²SCAN with a U was up to 1.5 eV too narrow. We have tested no fluoride, whose gap may be several eV too narrow.", "r²SCAN+U can choose the wrong magnetic order, or give one to a crystal that really has none.", "With a U, an order of the d orbitals can distort a crystal far more than it really does."], "structure": {"cell": {"a": 12.878, "b": 7.361, "c": 7.492, "beta": 125.45}, "sites": [["Fr", "4i", 0.3782, 0, 0.631], ["Co", "4e", 0.25, 0.25, 0], ["V", "2a", 0, 0, 0], ["V", "2c", 0, 0, 0.5], ["F", "4i", 0.0645, 0, 0.3144], ["F", "4i", 0.3233, 0, 0.0681], ["F", "8j", 0.1224, 0.1856, 0.0711], ["F", "8j", 0.1224, 0.1857, 0.6738]], "relaxed_in": "r²SCAN+U (U = 2.3 eV on Co and 1 eV on V)", "starting_structure": "a guess, made by putting other elements into another crystal's structure, with its cell estimated from like compounds, by learned potentials and a fit to DFT's volumes"}, "ground_state": {"method": "r²SCAN+U", "program": "dft", "energy_above_hull_meV_per_atom": 0, "magnetic_order": "ferrimagnetic"}, "notes_on_the_results": {"notes": ["The anisotropy is not settled, since the spins' response to spin–orbit coupling comes out unstable. An unstable response may be the method's fault, or the calculated collinear order may be no minimum.", "The remaining notes are on the crystal's structure and ground state.", "The crystal's relaxation began in space group Imma with 18 atoms in the primitive cell, and didn't keep that symmetry."]}, "run_times": {"this_calculation": ["r²SCAN single point with force-theorem magnetic anisotropy, stopped by an error, 3 runs (18 atoms, 3×3×3 k-mesh, spin-polarised): 74 s to 1.8 min each on 16 vCPUs (Intel Xeon), summing to 4.7 min."]}}